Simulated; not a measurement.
{"formula": "Cs6Au3ICl2", "space_group": "C2/m", "property": "electric field gradients and quadrupole couplings", "method": {"name": "r²SCAN+rVV10", "program": "dft", "known_error": "These runs use's own PAW data, which differ from the ground state's."}, "notes": ["The gradients are for atoms at rest. Vzz is the tensor's principal value of largest size. A coupling is the size of eQVzz/h, for the isotope's tabulated quadrupole moment Q (Stone, IAEA, INDC(NDS)-0833, 2021). A site's number counts its element's sites in the structure's order.", "Spin–orbit coupling is left out, which can move the gradients at and beside Au and I. In our tests it moved some heavy elements' by next to nothing, and Bi's in Bi₂Se₃ by over half.", "The remaining notes are on the crystal's structure and ground state.", "In our tests on compounds of Rh, Ir, Pd, Pt or Au with oxygen or a halogen, the gap in r²SCAN+rVV10 was typically 30 to 50% narrower than HSE06's, which may itself be too wide."], "values": {"sites": {"Cs1": {"Vzz_1e21_V_per_m2": -1.15, "asymmetry": 0.75, "isotope": "133Cs", "quadrupole_coupling_size_MHz": 0.095, "highest_NQR_line_MHz": 0.019}, "Cs2": {"Vzz_1e21_V_per_m2": -1.31, "asymmetry": 0.06, "isotope": "133Cs", "quadrupole_coupling_size_MHz": 0.109, "highest_NQR_line_MHz": 0.023}, "Cs3": {"Vzz_1e21_V_per_m2": 0.74, "asymmetry": 0.15, "isotope": "133Cs", "quadrupole_coupling_size_MHz": 0.062, "highest_NQR_line_MHz": 0.013}, "Au1": {"Vzz_1e21_V_per_m2": -1.54, "asymmetry": 0.45, "Vzz_axis": "at 58° to its shortest bond (to Cs)", "isotope": "197Au", "quadrupole_coupling_size_MHz": 20.4, "highest_NQR_line_MHz": 10.5}, "Au2": {"Vzz_1e21_V_per_m2": 0.71, "asymmetry": 0.76, "Vzz_axis": "at 71° to its shortest bond (to Cs)", "isotope": "197Au", "quadrupole_coupling_size_MHz": 9.33, "highest_NQR_line_MHz": 5.1}, "I": {"Vzz_1e21_V_per_m2": 1.61, "asymmetry": 0.75, "isotope": "127I", "quadrupole_coupling_size_MHz": 26.9, "highest_NQR_line_MHz": 7.4}, "Cl": {"Vzz_1e21_V_per_m2": -0.27, "asymmetry": 0.49, "isotope": "35Cl", "quadrupole_coupling_size_MHz": 0.535, "highest_NQR_line_MHz": 0.278}}}, "structure": {"cell": {"a": 22.117, "b": 5.05, "c": 10.178, "beta": 103.91}, "sites": [["Cs", "4i", 0.1687, 0, 0.0763], ["Cs", "4i", 0.1738, 0, 0.5964], ["Cs", "4i", 0.4928, 0, 0.231], ["Au", "2a", 0, 0, 0], ["Au", "4i", 0.3389, 0, 0.6706], ["I", "2c", 0, 0, 0.5], ["Cl", "4i", 0.3301, 0, 0.163]], "relaxed_in": "r²SCAN+rVV10", "starting_structure": "a calculated one from the Alexandria database"}, "ground_state": {"method": "r²SCAN+rVV10", "program": "dft", "energy_above_hull_meV_per_atom": 87, "magnetic_order": "none"}, "notes_on_the_results": {"notes": ["By Löwdin's projections in the DFT code, Au1's d orbitals hold 9.82 electrons, and dxy + dx²−y² − (dxz + dyz)/2 − dz² is −0.01, with z along the axis of Vzz; Au2's d orbitals hold 9.84 electrons, and dxy + dx²−y² − (dxz + dyz)/2 − dz² is 0.00, with z along the axis of Vzz. These counts move charge from anions to cations, so they compare only between sites with like neighbours, and to about 0.03 electron. A positive imbalance makes Vzz more positive, but uneven p orbitals, which aren't counted, often outweigh it.", "The gradient at Au1 and Au2 is less sure than the known error says. Those of linear gold(I) were 11 to 38% too small, and those of square-planar gold(III) up to 1.9 mm/s off, most of all where the measured one is near zero."]}, "run_times": {"this_property": ["r²SCAN+rVV10 single point with electric field gradients (12 atoms, 80 k-points): 52 s on 4 vCPUs (Intel Xeon).", "r²SCAN+rVV10 single point (12 atoms, 80 k-points): 10 s on 16 vCPUs (AMD EPYC).", "Together these used 6.1 vCPU-minutes."]}}